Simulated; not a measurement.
{"formula": "Rb3Na3CrBr8", "space_group": "C2/m", "property": "effective masses", "method": {"name": "r²SCAN+U+rVV10 without spin–orbit coupling or phonons, as the bare bands' conductivity masses, averaged over each edge's carriers at 300 K", "program": "The DFT code and BoltzTraP2 26.3.1"}, "notes": ["A carrier's mass is the harmonic mean over directions.", "The distance to the next band is the least at one k-point, among the states within 0.1 eV of the edge.", "A density-of-states mass is that of one band with both spins which would hold as many carriers.", "The moments are held in their order, which a real crystal may have lost at 300 K. Another order, even of nearly the same energy, can halve or double a heavy mass.", "Values are capped at 50 mₑ. A heavier mass is only rough, and the interpolation's noise can make it far too light.", "These masses can depend strongly on the U, and with the same U two codes differed by a quarter in one of our tests. Real carriers in such a crystal may hop as small polarons, which are left out.", "Coordinates of k are in the reciprocal axes of the conventional cell.", "The remaining notes are on the crystal's structure and ground state.", "In our tests on five chlorides and bromides, the gap in r²SCAN with a U was up to 1.5 eV too narrow.", "r²SCAN+U+rVV10 can choose the wrong magnetic order, or give one to a crystal that really has none.", "With a U, an order of the d orbitals can distort a crystal far more than it really does."], "caution": "Some of these results are doubtful; see the notes after them.", "structure": {"cell": {"a": 14.99, "b": 8.49, "c": 9.246, "beta": 123.03}, "sites": [["Rb", "2a", 0, 0, 0], ["Rb", "4e", 0.25, 0.25, 0], ["Na", "2d", 0, 0.5, 0.5], ["Na", "4f", 0.25, 0.25, 0.5], ["Cr", "2c", 0, 0, 0.5], ["Br", "4i", 0.2434, 0, 0.715], ["Br", "4i", 0.2644, 0, 0.2912], ["Br", "8j", 0.0109, 0.219, 0.314]], "relaxed_in": "r²SCAN+U+rVV10 (U = 1 eV on Cr)", "starting_structure": "a calculated one from the Alexandria database"}, "values": {"electron_mass_mₑ": 5.9, "electron_masses_by_direction_mₑ": {"along b": 2.5, "along c": 10, "normal to the bc plane": "over 50"}, "electron_density_of_states_mass_mₑ": 4.7, "effective_density_of_conduction_states_at_300_K_per_cm3": 2.5e+20, "conduction_bottom_at": "near k = (0.02, 0.51, −0.49)", "distance_to_the_next_conduction_band_of_its_spin_eV": 1.76, "distance_to_the_conduction_bottom_of_the_other_spin_eV": 1.62, "hole_mass_mₑ": 8.8, "hole_masses_by_direction_mₑ": {"at 2° from a": 4.1, "along b": 14, "at 2° from the normal to the ab plane": 47}, "hole_density_of_states_mass_mₑ": 4.8, "effective_density_of_valence_states_at_300_K_per_cm3": 2.6e+20, "valence_top_at": "Γ", "distance_to_the_next_valence_band_of_its_spin_eV": 0.93, "distance_to_the_valence_top_of_the_other_spin_eV": 1.68}, "ground_state": {"method": "r²SCAN+U+rVV10", "program": "dft", "energy_above_hull_meV_per_atom": 47, "magnetic_order": "ferromagnetic", "kind_of_order_is_decided_in_this_method": false}, "notes_on_the_results": {"notes": ["Electrons, whose edge lies at a point near k = (0.02, 0.51, −0.49): 2.45 mₑ along b, 10.0 along c and 280 normal to the bc plane, with a harmonic mean of 5.87. Their density-of-states mass, that of one band with both spins which would hold as many carriers as all their valleys do, is 4.66 mₑ. At the edge's own wavevector, the next band of its spin lies 3.15 eV higher. Among the states within 0.1 eV of the edge, that vertical distance falls to about 1.76 eV. The other spin's edge lies about 1.62 eV higher.", "The gap of these bands, 1.44 eV, is well under HSE06's, 2.98, but HSE06 can overstate the gaps of such compounds, so either may be the nearer.", "The remaining notes are on the crystal's structure and ground state.", "The crystal's relaxation began in space group R-3m with 15 atoms in the primitive cell, and didn't keep that symmetry.", "The magnetic order is undecided, since the lowest states are too close to rank with confidence. The spins lie 8.5 Å or more apart and hardly couple, so they would be paramagnetic at all but the lowest temperatures."], "on_the_method": {"known_error": "We have no test on magnets or on bands as narrow as its electrons' and holes', whose masses depend strongly on the functional and the U, and whose real carriers often hop as small polarons."}}, "run_times": {"this_property": ["r²SCAN+U+rVV10 single point with band energies, 5 runs (15 atoms, 96 k-points, spin-polarised): from 26 s (bands at 1 k-point) to 93 s (bands at 320 k-points) on 16 vCPUs, summing to 4.6 min.", "BoltzTraP2, band interpolation and Boltzmann transport (15 atoms, 2 bands, 263 irreducible k-points): 2 s on 4 vCPUs (AMD EPYC).", "Together these used 74 vCPU-minutes."]}}